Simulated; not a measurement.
{"formula": "TbHoZn2As2O2", "space_group": "P4mm", "property": "band gap", "method": {"name": "HSE06, without phonons or spin–orbit coupling", "program": "our DFT code", "known_error": "In our tests on six semiconductors with 4f electrons in the core, HSE06's gap was narrower than the measured one, mostly an edge of absorption, by 0.35 eV on average and by up to 0.6."}, "notes": ["Real 4f levels can lie within the gap, and absorb light below it.", "Coordinates of k are in the reciprocal axes of the conventional cell.", "The remaining notes are on the crystal's structure and ground state.", "Tb and Ho are calculated as trivalent, with their 4f electrons held in the core, so those moments and levels are left out. Their PAW files are pslibrary's, regenerated with an added f projector that was set by agreement with VASP."], "structure": {"cell": {"a": 3.929, "c": 8.862}, "sites": [["Tb", "1a", 0, 0, 0], ["Ho", "1b", 0.5, 0.5, 0.2448], ["Zn", "2c", 0.5, 0, 0.6235], ["As", "1a", 0, 0, 0.4429], ["As", "1b", 0.5, 0.5, 0.8049], ["O", "2c", 0.5, 0, 0.1257]], "relaxed_in": "r²SCAN", "starting_structure": "a calculated one from the Open Quantum Materials Database"}, "values": {"band_gap_eV": 1.75, "gap_type": "direct", "valence_top_at": "Γ", "conduction_bottom_at": "Γ", "least_direct_gap_eV": 1.75}, "ground_state": {"method": "r²SCAN", "program": "our DFT code", "energy_above_hull_meV_per_atom": 0, "band_gap_eV": 1.56, "magnetic_order_without_4f_moments": "none"}, "notes_on_the_results": {"notes": ["The valence bands are as high at a point near k = (0.12, 0, 0), to within 0.01 eV.", "The remaining notes are on the crystal's structure and ground state.", "Tb's filled 4f level can really lie above the anions' bands, and narrow the gap greatly. Tb₂O₃'s measured optical gap is 3.8 eV (quoted by Gillen et al., arXiv:1208.0503), while in our test HSE06 gave 5.1 with Tb's 4f shell frozen."]}, "run_times": {"this_property": ["Our DFT code, HSE06 single point with band energies (8 atoms, 64 k-points, bands at 1 k-point): 50 s on 16 vCPUs (Intel Xeon)."]}}